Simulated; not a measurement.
{"formula": "C16H10CrO6S", "space_group": "P2_1/m", "property": "refractive index and optical absorption", "method": {"name": "r²SCAN+rVV10 by independent particles, moved to HSE06's gap, without excitons, local fields, phonons or spin–orbit coupling", "program": "dft", "known_error": "In our tests on three crystals of molecules or rare-gas atoms the refractive index was 6 to 9% too high, partly because their relaxed cells are denser than the measured ones."}, "notes": ["The onsets rest on HSE06's gap, which is too narrow in such crystals, and leave out excitons, which lower a real edge and so take back much of that error, or reverse it. In our two tests, that gap lay 0.3 and 0.4 eV above the measured edge of absorption.", "Coordinates of k are in the reciprocal axes of the conventional cell.", "The remaining notes are on the crystal's structure and ground state.", "In a crystal of molecules, the gap in r²SCAN+rVV10 was typically 35 to 45% narrower than by G₀W₀ in our tests."], "structure": {"cell": {"a": 9.034, "b": 7.396, "c": 12.255, "beta": 106.5}, "sites": [["Cr", "2e", 0.2216, 0.25, 0.1521], ["H", "2e", 0.0777, 0.25, 0.5976], ["H", "2e", 0.1538, 0.25, 0.3962], ["H", "2e", 0.1808, 0.25, 0.807], ["H", "2e", 0.4628, 0.25, 0.8983], ["H", "2e", 0.6473, 0.25, 0.7839], ["H", "2e", 0.8354, 0.25, 0.1744], ["H", "4f", 0.1698, 0.6294, 0.7019], ["H", "4f", 0.4281, 0.6295, 0.8454], ["C", "2e", 0.0413, 0.25, 0.033], ["C", "2e", 0.2013, 0.25, 0.6378], ["C", "2e", 0.2593, 0.25, 0.7547], ["C", "2e", 0.2707, 0.25, 0.451], ["C", "2e", 0.3045, 0.25, 0.5708], ["C", "2e", 0.3997, 0.25, 0.4123], ["C", "2e", 0.4103, 0.25, 0.2966], ["C", "2e", 0.4195, 0.25, 0.8064], ["C", "2e", 0.4662, 0.25, 0.6244], ["C", "2e", 0.5241, 0.25, 0.7427], ["C", "2e", 0.6155, 0.25, 0.2043], ["C", "2e", 0.7889, 0.25, 0.2473], ["C", "4f", 0.1394, 0.0636, 0.2225], ["C", "4f", 0.2964, 0.0768, 0.0685], ["O", "2e", 0.558, 0.25, 0.3029], ["O", "2e", 0.9299, 0.25, 0.9581], ["O", "4f", 0.0879, 0.5505, 0.2636], ["O", "4f", 0.3287, 0.5221, 0.0065], ["S", "2e", 0.5702, 0.25, 0.5262]], "relaxed_in": "r²SCAN+rVV10", "starting_structure": "a measured one from the Crystallography Open Database"}, "values": {"refractive_index_at_long_wavelengths": 1.97, "electronic_permittivity": 3.86, "refractive_index_at_589_nm": 2.13, "refractive_index_at_589_nm_by_polarisation": {"along b": 1.82, "nearly perpendicular to the bc plane": 2.05, "at 4° from c": 2.46}, "birefringence_at_long_wavelengths": 0.437, "birefringence_at_589_nm": 0.644, "abbe_number": 5.3, "onset_of_direct_absorption_at_1_per_μm_eV": 2.87, "onset_above_band_gap_eV": 0.06, "onset_of_direct_absorption_at_10_per_μm_eV": 2.91, "direct_absorption_at_589_nm_per_μm": 0, "efficiency_of_an_ideal_solar_cell_0.5_μm_thick_by_direct_absorption_percent": 5.5}, "ground_state": {"method": "r²SCAN+rVV10", "program": "dft", "energy_above_hull_meV_per_atom": 354, "magnetic_order": "none"}, "notes_on_the_results": {"notes": ["Every transition is moved up by 0.65 eV, which makes the least direct gap 2.82 eV, as in HSE06. That is also its band gap.", "The transition across r²SCAN+rVV10's least direct gap, at the zone-boundary point k = (0.5, 0, −0.5), is forbidden or nearly so: its Kane energy 2|p|²/m is under 0.01 eV. The first transition at that point whose mean Kane energy is 1 eV or more lies 1.08 eV higher. But absorption is strong just above that gap, so the transition across the least direct gap doesn't describe the edge.", "Some polarisation reaches 1 per μm at 2.86 eV, and at 3.23 eV all of them do, a spread of 0.37 eV. The first polarisation lies nearly perpendicular to the ab plane and the last along b, 90° apart.", "Up to 10 eV, the mean ε₂, smoothed by 0.1 eV, has 6 peaks, of which the lowest in energy and the most prominent are 4.7 at 3.0 eV, 3.6 at 3.8 eV, 9.3 at 5.0 eV and 1.5 at 7.3 eV.", "Sunlight (AM1.5G) offers 3.0 mA/cm² above the band gap of 2.82 eV, of which a film 500 nm thick on a mirror, with no reflection at its front, absorbs 2.4. With only the radiative loss of a perfect absorber with that gap, a film's efficiency would be 5.5%.", "The remaining notes are on the crystal's structure and ground state.", "Its volume ends 8% smaller than in the measured structure from which it began. The calculation leaves out thermal and zero-point expansion."]}, "run_times": {"this_property": ["HSE06 single point with band energies (68 atoms, 12 k-points, bands at 7 k-points): 38 s on 32 vCPUs (Intel Xeon).", "r²SCAN+rVV10 single point with independent-particle optics (68 atoms, 24 k-points, 319 bands, k·p interpolation between the k-points): 78 s on 16 vCPUs (Intel Xeon).", "r²SCAN+rVV10 single point with independent-particle optics (68 atoms, 24 k-points, 1 k-point for the optics, 101 empty bands): 57 s on 16 vCPUs (Intel Xeon).", "Together these used 56 vCPU-minutes."]}}